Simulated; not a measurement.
{"title": "First ligand exchange, on hydroxylated α-Al₂O₃(0001), with 15.3 bridging OH per nm²: HfBr₄ binds at O–H and loses Br as HBr", "sort": "first ligand exchange", "process": "Steps of this sort occur in a precursor's half-cycle of atomic layer deposition. These molecules and this surface are one of many combinations that were calculated for comparison, and need not be a working process.", "equation": "O–H* + HfBr₄ → O–HfBr₃* + HBr", "notation": "A star marks what is bound to the surface.", "surface": "hydroxylated α-Al₂O₃(0001), with 15.3 bridging OH per nm²", "molecules": ["HfBr₄, hafnium tetrabromide", "HBr, hydrogen bromide"], "series": [{"series": "on several surfaces: HfBr₄ binds at X–H and loses Br as HBr", "what_changes": "the surface", "here": "hydroxylated α-Al₂O₃(0001), with 15.3 bridging OH per nm²"}, {"series": "on hydroxylated α-Al₂O₃(0001), with 15.3 bridging OH per nm²: MBr₄ binds at O–H and loses Br as HBr", "what_changes": "the central atom M", "here": "Hf"}, {"series": "on hydroxylated α-Al₂O₃(0001), with 15.3 bridging OH per nm²: HfL₄ binds at O–H and loses L as HL", "what_changes": "the ligand L", "here": "Br"}], "method": {"slab": "The slab was cut from the bulk crystal, with 4 Al–O₃–Al layers, of which the lowest is held. Each outer Al was replaced by three H. Its back is bare and relaxed. The cell has r²SCAN+rVV10's own lattice constants. For this record DFT relaxed all but the 35 held atoms of the slab's 154 (Al₄₉H₂₁O₈₄), in a periodic cell of 12.58 by 12.58 Å at 120° (1.37 nm²) that is 25 Å high.", "dft": "Plane-wave PAW DFT in our DFT code, with a cutoff of 540 eV (around which the plane waves fade out), the Γ point alone, Gaussian smearing of 0.01 eV and a dipole correction. Each gas is one molecule in a box, at the same cutoff. Structures were converged on r²SCAN+rVV10's own forces, to 0.03 eV/Å unless a doubt says otherwise, by our optimiser, in which a learned potential only chooses the next point. Each energy is then a single point with a search for lower electronic states, magnetic ones included. The values in HSE06-D3(BJ), rev-vdW-DF2, RPBE and ωB97M-V are such single points on r²SCAN+rVV10's structures, and not those methods' own minima or saddles. RPBE has no dispersion term, so can put a state that dispersion binds, as it does a large adsorbed molecule, far too high.", "search": "Paths were searched with the potential PET-MAD (PET-MAD-S 1.6, learned from r²SCAN without spin), with D3(BJ) added. From 28 choices of reacting atoms it relaxed 275 poses with the bonds half made, tried to climb from 34 of them to saddles, and drove the bonds from 20 other starts, and found 27 paths, repeats included. The choices were of these sorts: at an OH bonded to two Al, with that group's own hydrogen; at an OH bonded to two Al, with the proton of a neighbour, an OH bonded to two Al; at an OH bonded to two Al, with that group's own hydrogen, from a start that also touches an OH bonded to two Al. A second learned potential made 177 further searches for saddles and relaxed 200 poses of the adsorbed gas. 7 of the lowest paths were then tried in DFT. The record gives one that runs downhill from the gas if there is one, and otherwise the lowest, preferring those without side reactions. Each saddle has a negative curvature in DFT, and was followed down on both sides. A lower path, or another reaction altogether, may exist. Any barrier between the gas and the path's start wasn't searched for in DFT.", "zero_point_terms": "They are harmonic, from the vibrations of 12 atoms at and around the reacting bonds, with all the others held. Each is for r²SCAN+rVV10's own states, and needn't suit a method whose value is between others.", "warnings": "The optimiser's points go through the program's interface for dynamics, which can warn of a trajectory's energy whenever the search jumps to an unrelated structure. A real change of electronic state at a given structure shows against its single point, and is then listed as a doubt."}, "known_errors": ["This sort of step missed our check against measurements. Against 4 measured apparent activation energies, of silanes with silica's OH and of water with Al–CH₃, with zero-point terms added, r²SCAN+rVV10 was off by 0.27 eV on average (31% of their mean size), and too low in 2. On the same structures the error was 0.26 eV (30%) in HSE06-D3(BJ), 0.28 eV (33%) in rev-vdW-DF2, 0.48 eV (56%) in RPBE. Of 5 differences over 0.3 eV between those cases, r²SCAN+rVV10 had the right sign in 3, and was off by 0.45 eV (55%) on average. One reference was measured in supercritical CO₂, and one is our slope through two measured rates. No barrier of a metal precursor, or on a nitride, was checked. As a rough test of energies, one molecule's ligand exchanges in r²SCAN+rVV10 released this share of a whole cycle's measured heat, which includes the film's condensation: 72% for Al₂O₃.", "In 97 random steps of this kind, searched with one potential, a second search with twice the tries found a path more than 0.1 eV lower, or one with no barrier, in 16, where barriers averaged 0.9 eV. Three slower ones hadn't ended, and neither search can find a mechanism that wasn't among its routes.", "On our structures, mostly of non-metals, VASP's single points repeated 133 of r²SCAN+rVV10's barriers to 0.008 eV on average (1% of their mean size), and 159 reaction energies to 0.012 eV (1%). A finer k-mesh moved such values by under 0.01 eV on average (under 1%), and by 0.17 eV at most.", "Energies are electronic ones, extrapolated to no smearing, with no zero-point, thermal or entropy terms and no spin–orbit coupling. They hold for this slab and coverage, and the slab's size wasn't varied for this case."], "doubts": ["Some of these results are doubtful; see the notes after them."], "reacting_bonds": {"site_and_mechanism": "at an OH bonded to two Al, with that group's own hydrogen, from a start that also touches an OH bonded to two Al", "bonds_to_form": ["H151–Br157", "Hf155–O128"], "bonds_to_break": ["O128–H151"], "pairs_that_the_search_drew_together": ["Hf155–O114"], "bonds_free_to_break_or_stay": ["Hf155–Br157"]}, "outcome": "One saddle was found on the path.", "values": [{"quantity": "barrier"}, {"quantity": "saddle's energy from the gas"}, {"quantity": "reverse barrier"}, {"quantity": "adsorption energy", "definition": "The energy of the path's start less that of the reactants apart. It's negative where the gas binds, before it reacts. Only places near the reacting sites were searched.", "eV": {"r²SCAN+rVV10": -2.73, "HSE06-D3(BJ)": -3.15, "rev-vdW-DF2": -2.41, "RPBE": -0.55, "ωB97M-V": -2.96}, "agreement": "The slab's 4 methods with dispersion agree on the sign, and span 0.74 eV, or 27% of r²SCAN+rVV10's value. RPBE, without dispersion, has the same sign as r²SCAN+rVV10.", "zero_point_term_to_add_eV": {"r²SCAN+rVV10": 0.02}}, {"quantity": "reaction energy", "definition": "The energy of the products apart less that of the reactants apart. It's negative where the step releases energy. The surface after was relaxed from this path's end, and may not be in its lowest form.", "eV": {"r²SCAN+rVV10": -1.63, "HSE06-D3(BJ)": -1.96, "rev-vdW-DF2": -1.42, "RPBE": -0.24, "ωB97M-V": -1.82}, "agreement": "The slab's 4 methods with dispersion agree on the sign, and span 0.54 eV, or 33% of r²SCAN+rVV10's value. RPBE, without dispersion, has the same sign as r²SCAN+rVV10.", "zero_point_term_to_add_eV": {"r²SCAN+rVV10": -0.16}}, {"quantity": "reaction energy to the lowest product found", "definition": "The same equation's energy, to the lowest product of a separate search over sites and conformers, which a learned potential proposed and DFT relaxed. No path to that product was calculated. This case's series take this value. Its route or site, before it relaxed: at an OH bonded to two Al, with that group's own hydrogen, from a start that also touches an OH bonded to two Al.", "eV": {"r²SCAN+rVV10": -1.93, "HSE06-D3(BJ)": -2.26, "rev-vdW-DF2": -1.72, "RPBE": -0.57, "ωB97M-V": -2.15}, "agreement": "The slab's 4 methods with dispersion agree on the sign, and span 0.54 eV, or 28% of r²SCAN+rVV10's value. RPBE, without dispersion, has the same sign as r²SCAN+rVV10."}, {"quantity": "reaction energy before anything leaves", "definition": "The energy of the path's end less that of the reactants apart.", "eV": {"r²SCAN+rVV10": -2.09, "HSE06-D3(BJ)": -2.49, "rev-vdW-DF2": -1.87, "RPBE": -0.32, "ωB97M-V": -2.22}, "agreement": "The slab's 4 methods with dispersion agree on the sign, and span 0.62 eV, or 30% of r²SCAN+rVV10's value. RPBE, without dispersion, has the same sign as r²SCAN+rVV10.", "zero_point_term_to_add_eV": {"r²SCAN+rVV10": -0.13}}, {"quantity": "desorption energy of what leaves", "definition": "The energy of the products apart less that of the path's end. It includes the surface's relaxation afterwards, and no barrier to it was searched for.", "eV": {"r²SCAN+rVV10": 0.47, "HSE06-D3(BJ)": 0.53, "rev-vdW-DF2": 0.45, "RPBE": 0.08, "ωB97M-V": 0.4}, "agreement": "The slab's 4 methods with dispersion agree on the sign, and span 0.13 eV, or 28% of r²SCAN+rVV10's value. RPBE, without dispersion, has the same sign as r²SCAN+rVV10.", "zero_point_term_to_add_eV": {"r²SCAN+rVV10": -0.03}}], "states": {"about": "All of these are r²SCAN+rVV10's, unless a key names another method. An atom's number is its place in the cell, and a bonded neighbour is any atom within about 1.3 times the sum of the covalent radii, which at a saddle can be a mere contact. Energies count from the surface before the step, with any arriving gas far away. An imaginary wavenumber is from DFT's curvature along a direction that the optimiser's model gave, so its size is a lower limit. Stiff vibrations are the harmonic ones above 1300 cm⁻¹, of the atoms around the reacting bonds alone. A slab's gap and edges are those of the whole thin slab at its k-points, surface states and underside included, so they aren't the material's own. Where a molecule has no bound empty level, its LUMO is a state of its box. The dipole is the whole cell's, and is positive where its positive end is on top.", "in_order": [{"state": "the surface before the step", "is": "a minimum", "lengths_Å": {"O128–H151": 0.97}, "stiff_vibrations_per_cm": [3615, 3837], "bonded_neighbours_Å": {"H151": "O128 0.97"}, "bader_charges_e": {"O114": -1.43, "O128": -1.5, "H151": 0.62}, "gap_eV": {"r²SCAN+rVV10": 5.0, "HSE06-D3(BJ)": 5.69}, "band_edges_from_the_vacuum_eV": {"r²SCAN+rVV10": {"highest_filled": -5.57, "lowest_empty": -0.57}, "HSE06-D3(BJ)": {"highest_filled": -6.32, "lowest_empty": -0.63}}, "dipole_e_Å": 0.84}, {"state": "the arriving gas", "is": "a molecule of HfBr₄", "lengths_Å": {"Hf155–Br157": 2.45}, "bonded_neighbours_Å": {"Hf155": "Br157 2.45, Br158 2.45, Br159 2.45, Br156 2.45", "Br157": "Hf155 2.45"}, "bader_charges_e": {"Hf155": 2.22, "Br157": -0.56}, "homo_lumo_gap_eV": {"r²SCAN+rVV10": 5.02, "HSE06-D3(BJ)": 5.81}}, {"state": "the path's start", "is": "a minimum", "energy_eV": -2.73, "lengths_Å": {"H151–Br157": 3.49, "Hf155–O128": 2.24, "O128–H151": 0.99, "Hf155–O114": 2.31, "Hf155–Br157": 2.64}, "stiff_vibrations_per_cm": [3389, 3452], "bonded_neighbours_Å": {"H151": "O128 0.99", "Hf155": "O121 2.21, O128 2.24, O114 2.31, Br158 2.60, Br157 2.64, Br156 2.66, Br159 2.71", "Br157": "Hf155 2.64"}, "bader_charges_e": {"O114": -1.47, "O128": -1.47, "H151": 0.65, "Hf155": 2.49, "Br157": -0.64, "sum over the atoms from the gas": -0.1}, "gap_eV": {"r²SCAN+rVV10": 3.56, "HSE06-D3(BJ)": 4.42}, "dipole_e_Å": -0.73, "other_bonds_since_the_reactants": "O121–Hf155 formed"}, {"state": "the saddle", "is": "a saddle", "energy_eV": -1.19, "lengths_Å": {"H151–Br157": 1.59, "Hf155–O128": 1.99, "O128–H151": 1.48, "Hf155–O114": 2.2, "Hf155–Br157": 3.65}, "angles_deg": {"O128–H151–Br157": 171, "Hf155–Br157–H151": 35, "H151–O128–Hf155": 93, "Br157–Hf155–O128": 57}, "imaginary_wavenumber_per_cm": 379, "stiff_vibrations_per_cm": [3338], "bonded_neighbours_Å": {"O128": "Al109 1.89, Hf155 1.99", "H151": "Br157 1.59", "Hf155": "O128 1.99, O114 2.20, O121 2.25, Br158 2.53, Br159 2.56, Br156 2.68", "Br157": "H151 1.59"}, "bader_charges_e": {"O114": -1.48, "O128": -1.39, "H151": 0.35, "Hf155": 2.51, "Br157": -0.43}, "gap_eV": {"r²SCAN+rVV10": 4.38, "HSE06-D3(BJ)": 5.26}, "dipole_e_Å": -0.65}, {"state": "the path's end", "is": "a minimum", "energy_eV": -2.09, "lengths_Å": {"H151–Br157": 1.46, "Hf155–O128": 1.96, "O128–H151": 3.82, "Hf155–O114": 2.18, "Hf155–Br157": 4.68}, "stiff_vibrations_per_cm": [2116, 3392], "bonded_neighbours_Å": {"H151": "Br157 1.46", "Hf155": "O128 1.96, O114 2.18, O121 2.26, Br158 2.55, Br159 2.56, Br156 2.64", "Br157": "H151 1.46"}, "bader_charges_e": {"O114": -1.47, "O128": -1.49, "H151": 0.22, "Hf155": 2.52, "Br157": -0.26}, "gap_eV": {"r²SCAN+rVV10": 4.61, "HSE06-D3(BJ)": 5.6}, "dipole_e_Å": -0.46, "other_bonds_since_the_reactants": "O121–Hf155 formed"}, {"state": "the surface after the step", "is": "a minimum", "lengths_Å": {"Hf155–O128": 1.97, "Hf155–O114": 2.18}, "stiff_vibrations_per_cm": [3418], "bonded_neighbours_Å": {"Hf155": "O128 1.97, O114 2.18, O121 2.30, Br158 2.51, Br159 2.57, Br156 2.64"}, "bader_charges_e": {"O114": -1.47, "O128": -1.5, "Hf155": 2.51}, "gap_eV": {"r²SCAN+rVV10": 4.77, "HSE06-D3(BJ)": 5.69}, "band_edges_from_the_vacuum_eV": {"r²SCAN+rVV10": {"highest_filled": -7.13, "lowest_empty": -2.36}, "HSE06-D3(BJ)": {"highest_filled": -7.68, "lowest_empty": -1.99}}, "dipole_e_Å": -0.45, "other_bonds_since_the_reactants": "O121–Hf155 formed"}, {"state": "the leaving gas", "is": "a molecule of HBr", "lengths_Å": {"H151–Br157": 1.42}, "stiff_vibrations_per_cm": [2636], "bonded_neighbours_Å": {"H151": "Br157 1.42", "Br157": "H151 1.42"}, "bader_charges_e": {"H151": 0.13, "Br157": -0.13}, "homo_lumo_gap_eV": {"r²SCAN+rVV10": 6.8, "HSE06-D3(BJ)": 7.32}}]}, "structures": {"about": "Positions in Å of the reacting groups and the atoms that hold them, with the vacuum along +z. The slab is periodic in its plane, so two bonded atoms may be printed a cell apart. The minima and saddles are r²SCAN+rVV10's."}, "notes_on_the_results": {"doubts": ["Another proposed path, which might be lower, came to nothing in DFT. It reacted in another way first."]}, "run_times": ["search for the step's paths with the learned potential PET-MAD and D3(BJ) (159 atoms): 17,391 s on 16 vCPUs (AMD EPYC).", "first guesses at the step's saddles with the learned potential PET-MAD and D3(BJ) (159 atoms): 448 s on 16 vCPUs (AMD EPYC).", "searches for saddles and their ends with a learned potential, and not DFT, 3 runs (159 atoms): 15 to 305 s each on one shared H100.", "turning groups about their bonds, with no energies: 2 s on 4 vCPUs (AMD EPYC).", "relaxations with a learned potential, and not DFT, 2 runs (157 to 159 atoms): 12 to 28 s each on one shared H100.", "checks of the proposed structures with the learned potential PET-MAD and D3(BJ), 2 runs (159 atoms): 49 to 3,719 s each on 8 vCPUs (AMD EPYC).", "r²SCAN+rVV10 relaxation in our DFT code, with the learned potential PET-MAD choosing the steps, 8 runs (154 to 159 atoms): 34 to 121 s each on 16 vCPUs (AMD EPYC, Intel Xeon).", "r²SCAN+rVV10 single point in our DFT code, with a search for lower electronic states, 11 runs (154 to 159 atoms): 48 to 146 s each on 16 vCPUs (AMD EPYC).", "r²SCAN+rVV10 relaxation of a molecule in our DFT code, with the learned potential PET-MAD choosing the steps, 2 runs (2 to 5 atoms): 29 to 52 s each on 8 vCPUs (AMD EPYC, Intel Xeon).", "r²SCAN+rVV10 single point of a molecule in our DFT code, with a search for lower electronic states, 2 runs (2 to 5 atoms): 24 to 39 s each on 8 vCPUs (AMD EPYC).", "r²SCAN+rVV10 search for saddles and their ends in our DFT code, with the learned potential PET-MAD choosing the steps (159 atoms): 2,522 s on 16 vCPUs (AMD EPYC).", "search for the lowest product with the learned potential PET-MAD and D3(BJ) (159 atoms): 801 s on 16 vCPUs (AMD EPYC).", "rev-vdW-DF2 single point in our DFT code, with a search for lower electronic states, 2 runs (154 to 157 atoms): 30 to 71 s each on 16 vCPUs (AMD EPYC).", "RPBE single point in our DFT code, with a search for lower electronic states, 2 runs (154 to 157 atoms): 27 to 52 s each on 16 vCPUs (AMD EPYC).", "HSE06-D3(BJ) single point in our DFT code, with a search for lower electronic states (157 atoms): 14 s on one H200.", "ωB97M-V single point in our DFT code, with a search for lower electronic states, 2 runs (154 to 157 atoms): 21 to 33 s each on one H200.", "rev-vdW-DF2 single point of a molecule in our DFT code, with a search for lower electronic states, 2 runs (2 to 5 atoms): 23 to 31 s each on 8 vCPUs (AMD EPYC, Intel Xeon).", "RPBE single point of a molecule in our DFT code, with a search for lower electronic states, 2 runs (2 to 5 atoms): 20 to 31 s each on 8 vCPUs (AMD EPYC, Intel Xeon).", "HSE06-D3(BJ) single point of a molecule in our DFT code, with a search for lower electronic states (5 atoms): 8 s on one H200.", "ωB97M-V single point of a molecule in our DFT code, with a search for lower electronic states (5 atoms): 16 s on one H200.", "HSE06-D3(BJ) single point of a molecule in our DFT code, with a search for lower electronic states (2 atoms): 52 s on 8 vCPUs (Intel Xeon).", "ωB97M-V single point of a molecule in our DFT code, with a search for lower electronic states (2 atoms): 103 s on 8 vCPUs (Intel Xeon).", "HSE06-D3(BJ) single point in our DFT code, with a search for lower electronic states (154 atoms): 18 s on one H100.", "rev-vdW-DF2 single points on 4 structures in our DFT code, with a search for lower electronic states (159 atoms): 330 s on 16 vCPUs (AMD EPYC).", "RPBE single points on 4 structures in our DFT code, with a search for lower electronic states (159 atoms): 182 s on 16 vCPUs (AMD EPYC).", "HSE06-D3(BJ) single points on 4 structures in our DFT code, with a search for lower electronic states (159 atoms): 56 s on one H200.", "ωB97M-V single points on 4 structures in our DFT code, with a search for lower electronic states (159 atoms): 108 s on one H200.", "r²SCAN+rVV10 force constants by finite differences in our DFT code, 5 runs (154 to 159 atoms): 297 to 863 s each on 16 vCPUs (AMD EPYC).", "r²SCAN+rVV10 force constants by finite differences in our DFT code, 2 runs (2 to 5 atoms): 42 to 154 s each on 8 vCPUs (AMD EPYC, Intel Xeon)."]}